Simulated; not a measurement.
{"formula": "Sr2TcO3N", "space_group": "Cmcm", "property": "electric field gradients and quadrupole couplings", "method": {"name": "r²SCAN", "program": "dft", "known_error": "In our tests on 74 crystals, none a known magnet or with a U, 83 quadrupole couplings lay typically 10% from the measured ones, but small ones can be far off, and in four salts with nearly degenerate d orbitals Fe's Mössbauer splittings were mostly 1.6 to 3 times too large."}, "notes": ["The gradients are for atoms at rest. Vzz is the tensor's principal value of largest size. A coupling is the size of eQVzz/h, for the isotope's tabulated quadrupole moment Q (Stone, IAEA, INDC(NDS)-0833, 2021). A site's number counts its element's sites in the structure's order.", "The remaining notes are on the crystal's structure and ground state.", "r²SCAN can choose the wrong magnetic order, or give one to a crystal that really has none."], "caution": "Some of these results are doubtful; see the notes after them.", "structure": {"cell": {"a": 12.795, "b": 5.509, "c": 5.484}, "sites": [["Sr", "8g", 0.1468, 0.2286, 0.25], ["Tc", "4c", 0, 0.7209, 0.25], ["O", "4a", 0, 0, 0], ["O", "8g", 0.1615, 0.7524, 0.25], ["N", "4b", 0, 0.5, 0]], "relaxed_in": "r²SCAN", "starting_structure": "a guess, made by putting other elements into another crystal's structure, and relaxing or resizing it with learned potentials"}, "values": {"sites": {"Sr": {"Vzz_1e21_V_per_m2": -4.34, "asymmetry": 0.13, "isotope": "87Sr", "quadrupole_coupling_size_MHz": 32.0, "highest_NQR_line_MHz": 5.32}, "Tc": {"Vzz_1e21_V_per_m2": -9.26, "asymmetry": 0.43, "isotope": "99Tc", "quadrupole_coupling_size_MHz": 28.9, "highest_NQR_line_MHz": 4.74}, "O1": {"Vzz_1e21_V_per_m2": 6.31, "asymmetry": 0.08, "isotope": "17O", "quadrupole_coupling_size_MHz": 3.91, "highest_NQR_line_MHz": 1.17}, "O2": {"Vzz_1e21_V_per_m2": 5.16, "asymmetry": 0.55, "isotope": "17O", "quadrupole_coupling_size_MHz": 3.19, "highest_NQR_line_MHz": 0.911}, "N": {"Vzz_1e21_V_per_m2": 3.23, "asymmetry": 0.91, "Vzz_axis": "along a", "isotope": "14N", "quadrupole_coupling_size_MHz": 1.6, "highest_NQR_line_MHz": 1.56}}}, "ground_state": {"method": "r²SCAN", "program": "dft", "energy_above_hull_meV_per_atom": 0, "magnetic_order": "antiferromagnetic"}, "notes_on_the_results": {"notes": ["By Löwdin's projections, N's p orbital along the axis of Vzz holds 1.26 electrons, and the two across it 1.35 each on average. These counts move charge from anions to cations, so they compare only between sites with like neighbours, and to about 0.03 electron. In our tests an imbalance of under 0.2 electron followed the gradient poorly.", "The gradients are those of the magnetic state, whose order, uneven filling of the orbitals or slight distortion can give a site a gradient or an asymmetry that the structure's symmetry forbids. Where it makes a site's atoms differ, the largest is given. Vzz runs from +2.54 to +3.23 at N and from +5.45 to +6.31 at O1. An NQR line leaves out the hyperfine field of that order, which would split it.", "Where the asymmetry is near 1, Vzz's sign and axis say little.", "The remaining notes are on the crystal's structure and ground state.", "In its magnetic order, a distortion strains the crystal by up to 0.6%, which is averaged out in the structure that is given.", "Without a U, the gap in r²SCAN of a compound with moments on an open d shell can be several times too narrow."]}, "run_times": {"this_property": ["r²SCAN single point with electric field gradients (28 atoms, 288 k-points, spin-polarised): 2.8 min on 16 vCPUs (Intel Xeon).", "r²SCAN single point (28 atoms, 288 k-points, spin-polarised): 4.2 min on 16 vCPUs (Intel Xeon).", "Together these used 1.9 vCPU-hours."]}}